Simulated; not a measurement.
{"formula": "La(OH)Br2", "space_group": "P2_1/m", "property": "effective masses", "method": {"name": "r²SCAN+rVV10 without spin–orbit coupling or phonons, as the bare bands' conductivity masses, averaged over each edge's carriers at 300 K", "program": "The DFT code and BoltzTraP2 26.3.1", "known_error": "In our tests against HSE06 with spin–orbit coupling, r²SCAN's mean masses were 8% off for the electrons of 12 semiconductors and 13% off for the holes of nine, which were mostly too light."}, "notes": ["A carrier's mass is the harmonic mean over directions.", "The distance to the next band is the least at one k-point, among the states within 0.1 eV of the edge.", "Coordinates of k are in the reciprocal axes of the conventional cell.", "The remaining notes are on the crystal's structure and ground state.", "The gap in r²SCAN+rVV10 is typically 20 to 30% too narrow, by our tests."], "caution": "The crystal's structure or ground state is in some doubt; see the notes after the results.", "values": {"electron_mass_mₑ": 1.5, "electron_masses_by_direction_mₑ": {"at 11° from the normal to the ab plane": 1.4, "along b": 1.5, "at 11° from a": 1.6}, "electron_density_of_states_mass_mₑ": 1.3, "effective_density_of_conduction_states_at_300_K_per_cm3": 3.8e+19, "conduction_bottom_at": "zone-boundary point k = (0.5, 0, 0)", "distance_to_the_next_conduction_band_eV": 0.29, "hole_mass_mₑ": 1.3, "hole_masses_by_direction_mₑ": {"along b": 0.88, "at 11° from c": 1.6, "at 11° from the normal to the bc plane": 2.2}, "hole_density_of_states_mass_mₑ": 1.4, "effective_density_of_valence_states_at_300_K_per_cm3": 4.1e+19, "valence_top_at": "Γ", "distance_to_the_next_valence_band_eV": 0.03}, "structure": {"cell": {"a": 6.059, "b": 4.074, "c": 9.103, "beta": 113.26}, "sites": [["La", "2e", -0.0881, 0.25, 0.2292], ["O", "2e", 0.8867, 0.25, 0.7246], ["H", "2e", 0.712, 0.25, 0.6788], ["Br", "2e", 0.2928, 0.25, 0.5896], ["Br", "2e", 0.308, 0.25, 0.064]], "relaxed_in": "r²SCAN+rVV10", "starting_structure": "a calculated one from the Alexandria database"}, "ground_state": {"method": "r²SCAN+rVV10", "program": "dft", "energy_above_hull_meV_per_atom": 31, "magnetic_order": "none"}, "notes_on_the_results": {"notes": ["The remaining notes are on the crystal's structure and ground state.", "The crystal's relaxation moved far from the starting structure.", "The crystal's strongest bonds, judged by their lengths, formed layers before its relaxation, and now form a three-dimensional network."]}, "run_times": {"this_property": ["r²SCAN+rVV10 single point with band energies, 5 runs (10 atoms, 50 k-points): from 6 s (bands at 75 k-points) to 12 s (bands at 320 k-points) on 16 vCPUs (AMD EPYC), summing to 44 s.", "r²SCAN+rVV10 single point with band energies (10 atoms, 50 k-points, bands at 28 k-points): 7 s on 4 vCPUs (AMD EPYC).", "BoltzTraP2, band interpolation and Boltzmann transport (10 atoms, 8 bands, 598 irreducible k-points): 30 s on 4 vCPUs (Intel Xeon).", "Together these used 14 vCPU-minutes."]}}